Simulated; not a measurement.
{"material": "amorphous Ta₀.₉Sn₀.₁O₂.₄₅ on GaN", "family": "amorphous insulators on GaN and silicon carbide", "design": {"channel": "GaN", "host": "Ta", "guest": "Sn", "share": 0.1, "nitrogen": 0}, "what": "one periodic stack of amorphous Ta₀.₉Sn₀.₁O₂.₄₅ and GaN(0001), with two interfaces", "formula": "Ga120Sn3Ta28H18N120O85", "method": "Quenched from the melt with the learned potential PET-MAD, and partly relaxed in r²SCAN with the channel's inner planes held. The barriers use this stack's line-up, HSE06 edges for the channel, and dielectric-dependent PBE0 edges for the vibrating glass. The channel is two mirrored halves, whose backs are capped with hydrogen and face each other across a gap.", "check_against_measurements": {"summary": "Barriers for holes were compared with 18 photoemission values from three groups, mostly of simple oxides on GaN. A change of insulator within one group's values was 0.63 eV off, against 1.03 eV for predicting no change, but among the metal oxides alone it was hardly better than predicting no change. Barriers for electrons failed the same check (1.6 eV off, no better than no change), and oxynitrides, the interface's own dipole and the other properties are unchecked.", "properties": {"barrier for holes": {"bar": "missed, with an error in a change of 0.63 eV, where 0.5 was allowed and predicting no change gives 1.03", "least_change_taken_as_resolved": "0.65 eV"}}, "failed": {"barrier for electrons": "an error in a change of 1.63 eV, against a bar of 0.50 and 1.60 for predicting no change"}}, "known_limit": "Against 12 measured cases on GaN and SiC, ten of this method's conduction edges were within about 0.8 eV, as often high as low. MgO's was about 3 eV too low, and that of an oxide of Al and Ti 1.5 eV too high. So a change in the barrier for electrons between insulators was no better than predicting none.", "caveats": ["By our own rule, a cell is partly crystallised if its cations' strongest Bragg peak is over half a perfect crystal's. Glassy ones have 0.15 to 0.4 of it, and some lie between.", "The hybrid's gaps of these glasses can miss those of real films by about 2 eV either way. Silica's is 9.9 eV against a measured 8.9 (Afanas'ev and Stesmans, 2000), and MgO's barriers on GaN are 2.3 eV for holes and 0.1 for electrons, against a measured 1.2 and 2.8 (Supardan and colleagues, 2019)."], "against_photoemission": "This very pair wasn't compared. In the check's Ta₂O₅ on GaN, the insulator's conduction edge over the channel's valence edge is 0.78 eV above one group's measured value, and the barrier for holes is 0.44 eV above one group's measured value. This design may miss by another amount.", "quench_ps": 13.8, "partly_crystallised": false, "strongest_bragg_peak_of_the_cations": 0.356, "barriers_ev": {"electrons": 1.499, "holes": 1.006}, "r2scan_gap_at_one_k_point_ev": 2.398, "largest_force_left_ev_angstrom": 0.157, "structure_from_learned_potential": {"lattice_angstrom": [[9.567, 5.524, 0.0], [-9.567, 5.524, 0.0], [0.0, 0.0, 46.507]], "sites_fractional": [["Ga", 0.9998, 0.5034, 0.6028], ["Ga", 0.1718, 0.837, 0.6026], ["Ga", 0.0054, 0.0011, 0.6022], ["Ga", 0.1677, 0.3381, 0.6026], ["Ga", 0.3367, 0.6691, 0.6093], ["Ga", 0.3385, 0.1692, 0.6023], ["Ga", 0.5, 0.5002, 0.6025], ["Ga", 0.6744, 0.8339, 0.6057], ["Ga", 0.5066, 0.005, 0.6033], ["Ga", 0.6682, 0.3357, 0.6023], ["Ga", 0.8322, 0.6644, 0.5986], ["Ga", 0.8363, 0.1729, 0.603], ["N", 0.172, 0.6683, 0.5912], ["N", 0.3389, 0.0028, 0.5887], ["N", 0.1707, 0.1707, 0.5901], ["N", 0.3348, 0.506, 0.5906], ["N", 0.5046, 0.8337, 0.5927], ["N", 0.5023, 0.3353, 0.5884], ["N", 0.6648, 0.6675, 0.5886], ["N", 0.8373, 0.0041, 0.5907], ["N", 0.6696, 0.1697, 0.5888], ["N", 0.8342, 0.4986, 0.5877], ["N", 0.0036, 0.8333, 0.5883], ["N", 0.0009, 0.3372, 0.5887], ["Ga", 0.1683, 0.6666, 0.5485], ["Ga", 0.3345, 0.0006, 0.5472], ["Ga", 0.1675, 0.1676, 0.5476], ["Ga", 0.3335, 0.5019, 0.5483], ["Ga", 0.5001, 0.8323, 0.5491], ["Ga", 0.5005, 0.3337, 0.547], ["Ga", 0.6654, 0.6669, 0.547], ["Ga", 0.8332, 0.0003, 0.548], ["Ga", 0.6669, 0.167, 0.5473], ["Ga", 0.8335, 0.4988, 0.5465], ["Ga", 0.0013, 0.8337, 0.5467], ["Ga", 0.9997, 0.3337, 0.5473], ["N", 0.0, 0.5, 0.5337], ["N", 0.1667, 0.8333, 0.5337], ["N", 0.0, 0.0, 0.5337], ["N", 0.1667, 0.3333, 0.5337], ["N", 0.3333, 0.6667, 0.5337], ["N", 0.3333, 0.1667, 0.5337], ["N", 0.5, 0.5, 0.5337], ["N", 0.6667, 0.8333, 0.5337], ["N", 0.5, 0.0, 0.5337], ["N", 0.6667, 0.3333, 0.5337], ["N", 0.8333, 0.6667, 0.5337], ["N", 0.8333, 0.1667, 0.5337], ["Ga", 0.0, 0.5, 0.4916], ["Ga", 0.1667, 0.8333, 0.4916], ["Ga", 0.0, 0.0, 0.4916], ["Ga", 0.1667, 0.3333, 0.4916], ["Ga", 0.3333, 0.6667, 0.4916], ["Ga", 0.3333, 0.1667, 0.4916], ["Ga", 0.5, 0.5, 0.4916], ["Ga", 0.6667, 0.8333, 0.4916], ["Ga", 0.5, 0.0, 0.4916], ["Ga", 0.6667, 0.3333, 0.4916], ["Ga", 0.8333, 0.6667, 0.4916], ["Ga", 0.8333, 0.1667, 0.4916], ["N", 0.1667, 0.6667, 0.4778], ["N", 0.3333, 1.0, 0.4778], ["N", 0.1667, 0.1667, 0.4778], ["N", 0.3333, 0.5, 0.4778], ["N", 0.5, 0.8333, 0.4778], ["N", 0.5, 0.3333, 0.4778], ["N", 0.6667, 0.6667, 0.4778], ["N", 0.8333, 1.0, 0.4778], ["N", 0.6667, 0.1667, 0.4778], ["N", 0.8333, 0.5, 0.4778], ["N", 0.0, 0.8333, 0.4778], ["N", 1.0, 0.3333, 0.4778], ["Ga", 0.1667, 0.6667, 0.4358], ["Ga", 0.3333, 1.0, 0.4358], ["Ga", 0.1667, 0.1667, 0.4358], ["Ga", 0.3333, 0.5, 0.4358], ["Ga", 0.5, 0.8333, 0.4358], ["Ga", 0.5, 0.3333, 0.4358], ["Ga", 0.6667, 0.6667, 0.4358], ["Ga", 0.8333, 1.0, 0.4358], ["Ga", 0.6667, 0.1667, 0.4358], ["Ga", 0.8333, 0.5, 0.4358], ["Ga", 0.0, 0.8333, 0.4358], ["Ga", 1.0, 0.3333, 0.4358], ["N", 0.0, 0.5, 0.422], ["N", 0.1667, 0.8333, 0.422], ["N", 0.0, 0.0, 0.422], ["N", 0.1667, 0.3333, 0.422], ["N", 0.3333, 0.6667, 0.422], ["N", 0.3333, 0.1667, 0.422], ["N", 0.5, 0.5, 0.422], ["N", 0.6667, 0.8333, 0.422], ["N", 0.5, 0.0, 0.422], ["N", 0.6667, 0.3333, 0.422], ["N", 0.8333, 0.6667, 0.422], ["N", 0.8333, 0.1667, 0.422], ["Ga", 0.0, 0.5, 0.3799], ["Ga", 0.1667, 0.8333, 0.3799], ["Ga", 0.0, 0.0, 0.3799], ["Ga", 0.1667, 0.3333, 0.3799], ["Ga", 0.3333, 0.6667, 0.3799], ["Ga", 0.3333, 0.1667, 0.3799], ["Ga", 0.5, 0.5, 0.3799], ["Ga", 0.6667, 0.8333, 0.3799], ["Ga", 0.5, 0.0, 0.3799], ["Ga", 0.6667, 0.3333, 0.3799], ["Ga", 0.8333, 0.6667, 0.3799], ["Ga", 0.8333, 0.1667, 0.3799], ["N", 0.1667, 0.6667, 0.3662], ["N", 0.3333, 1.0, 0.3662], ["N", 0.1667, 0.1667, 0.3662], ["N", 0.3333, 0.5, 0.3662], ["N", 0.5, 0.8333, 0.3662], ["N", 0.5, 0.3333, 0.3662], ["N", 0.6667, 0.6667, 0.3662], ["N", 0.8333, 1.0, 0.3662], ["N", 0.6667, 0.1667, 0.3662], ["N", 0.8333, 0.5, 0.3662], ["N", 0.0, 0.8333, 0.3662], ["N", 1.0, 0.3333, 0.3662], ["H", 0.3333, 1.0, 0.3442], ["H", 0.1667, 0.1667, 0.3442], ["H", 0.3333, 0.5, 0.3442], ["H", 0.5, 0.8333, 0.3442], ["H", 0.6667, 0.6667, 0.3442], ["H", 0.6667, 0.1667, 0.3442], ["H", 0.8333, 0.5, 0.3442], ["H", 0.0, 0.8333, 0.3442], ["H", 1.0, 0.3333, 0.3442], ["Ga", 0.0043, 0.5076, 0.002], ["Ga", 0.1683, 0.8359, 0.0006], ["Ga", 0.0032, 0.0012, 0.9992], ["Ga", 0.1625, 0.3367, 0.9989], ["Ga", 0.3359, 0.6696, 0.0018], ["Ga", 0.3334, 0.168, 0.9986], ["Ga", 0.4967, 0.5, 0.0026], ["Ga", 0.6695, 0.8402, 0.9996], ["Ga", 0.5028, 0.0025, 0.9991], ["Ga", 0.663, 0.3315, 0.0014], ["Ga", 0.8302, 0.6639, 0.9998], ["Ga", 0.8362, 0.1719, 0.9991], ["N", 0.171, 0.6732, 0.0153], ["N", 0.3357, 0.0027, 0.0132], ["N", 0.1683, 0.1706, 0.0125], ["N", 0.3299, 0.5004, 0.0141], ["N", 0.5028, 0.8378, 0.0139], ["N", 0.496, 0.332, 0.015], ["N", 0.6662, 0.6715, 0.0135], ["N", 0.8394, 0.0055, 0.0131], ["N", 0.6679, 0.1669, 0.0138], ["N", 0.8316, 0.4989, 0.0141], ["N", 0.9981, 0.831, 0.0132], ["N", 0.9978, 0.3367, 0.0146], ["Ga", 0.1673, 0.6678, 0.0565], ["Ga", 0.3342, 0.0007, 0.0554], ["Ga", 0.1674, 0.1676, 0.055], ["Ga", 0.3321, 0.4994, 0.056], ["Ga", 0.5009, 0.8346, 0.0558], ["Ga", 0.4989, 0.3322, 0.0563], ["Ga", 0.6671, 0.668, 0.0557], ["Ga", 0.8347, 0.0012, 0.0553], ["Ga", 0.6672, 0.1664, 0.0557], ["Ga", 0.8331, 0.4997, 0.056], ["Ga", 0.9997, 0.8329, 0.0555], ["Ga", 0.9995, 0.3332, 0.0559], ["N", 0.0, 0.5, 0.0696], ["N", 0.1667, 0.8333, 0.0696], ["N", 0.0, 0.0, 0.0696], ["N", 0.1667, 0.3333, 0.0696], ["N", 0.3333, 0.6667, 0.0696], ["N", 0.3333, 0.1667, 0.0696], ["N", 0.5, 0.5, 0.0696], ["N", 0.6667, 0.8333, 0.0696], ["N", 0.5, 0.0, 0.0696], ["N", 0.6667, 0.3333, 0.0696], ["N", 0.8333, 0.6667, 0.0696], ["N", 0.8333, 0.1667, 0.0696], ["Ga", 0.0, 0.5, 0.1117], ["Ga", 0.1667, 0.8333, 0.1117], ["Ga", 0.0, 0.0, 0.1117], ["Ga", 0.1667, 0.3333, 0.1117], ["Ga", 0.3333, 0.6667, 0.1117], ["Ga", 0.3333, 0.1667, 0.1117], ["Ga", 0.5, 0.5, 0.1117], ["Ga", 0.6667, 0.8333, 0.1117], ["Ga", 0.5, 0.0, 0.1117], ["Ga", 0.6667, 0.3333, 0.1117], ["Ga", 0.8333, 0.6667, 0.1117], ["Ga", 0.8333, 0.1667, 0.1117], ["N", 0.1667, 0.6667, 0.1255], ["N", 0.3333, 1.0, 0.1255], ["N", 0.1667, 0.1667, 0.1255], ["N", 0.3333, 0.5, 0.1255], ["N", 0.5, 0.8333, 0.1255], ["N", 0.5, 0.3333, 0.1255], ["N", 0.6667, 0.6667, 0.1255], ["N", 0.8333, 1.0, 0.1255], ["N", 0.6667, 0.1667, 0.1255], ["N", 0.8333, 0.5, 0.1255], ["N", 0.0, 0.8333, 0.1255], ["N", 1.0, 0.3333, 0.1255], ["Ga", 0.1667, 0.6667, 0.1675], ["Ga", 0.3333, 1.0, 0.1675], ["Ga", 0.1667, 0.1667, 0.1675], ["Ga", 0.3333, 0.5, 0.1675], ["Ga", 0.5, 0.8333, 0.1675], ["Ga", 0.5, 0.3333, 0.1675], ["Ga", 0.6667, 0.6667, 0.1675], ["Ga", 0.8333, 1.0, 0.1675], ["Ga", 0.6667, 0.1667, 0.1675], ["Ga", 0.8333, 0.5, 0.1675], ["Ga", 0.0, 0.8333, 0.1675], ["Ga", 1.0, 0.3333, 0.1675], ["N", 0.0, 0.5, 0.1813], ["N", 0.1667, 0.8333, 0.1813], ["N", 0.0, 0.0, 0.1813], ["N", 0.1667, 0.3333, 0.1813], ["N", 0.3333, 0.6667, 0.1813], ["N", 0.3333, 0.1667, 0.1813], ["N", 0.5, 0.5, 0.1813], ["N", 0.6667, 0.8333, 0.1813], ["N", 0.5, 0.0, 0.1813], ["N", 0.6667, 0.3333, 0.1813], ["N", 0.8333, 0.6667, 0.1813], ["N", 0.8333, 0.1667, 0.1813], ["Ga", 0.0, 0.5, 0.2234], ["Ga", 0.1667, 0.8333, 0.2234], ["Ga", 0.0, 0.0, 0.2234], ["Ga", 0.1667, 0.3333, 0.2234], ["Ga", 0.3333, 0.6667, 0.2234], ["Ga", 0.3333, 0.1667, 0.2234], ["Ga", 0.5, 0.5, 0.2234], ["Ga", 0.6667, 0.8333, 0.2234], ["Ga", 0.5, 0.0, 0.2234], ["Ga", 0.6667, 0.3333, 0.2234], ["Ga", 0.8333, 0.6667, 0.2234], ["Ga", 0.8333, 0.1667, 0.2234], ["N", 0.1667, 0.6667, 0.2371], ["N", 0.3333, 1.0, 0.2371], ["N", 0.1667, 0.1667, 0.2371], ["N", 0.3333, 0.5, 0.2371], ["N", 0.5, 0.8333, 0.2371], ["N", 0.5, 0.3333, 0.2371], ["N", 0.6667, 0.6667, 0.2371], ["N", 0.8333, 1.0, 0.2371], ["N", 0.6667, 0.1667, 0.2371], ["N", 0.8333, 0.5, 0.2371], ["N", 0.0, 0.8333, 0.2371], ["N", 1.0, 0.3333, 0.2371], ["H", 0.3333, 1.0, 0.2591], ["H", 0.1667, 0.1667, 0.2591], ["H", 0.3333, 0.5, 0.2591], ["H", 0.5, 0.8333, 0.2591], ["H", 0.6667, 0.6667, 0.2591], ["H", 0.6667, 0.1667, 0.2591], ["H", 0.8333, 0.5, 0.2591], ["H", 0.0, 0.8333, 0.2591], ["H", 1.0, 0.3333, 0.2591], ["Ta", 0.1627, 0.6826, 0.7649], ["O", 0.4016, 0.0726, 0.8548], ["O", 0.3359, 0.0362, 0.9107], ["O", 0.4738, 0.6759, 0.7079], ["Ta", 0.6316, 0.4973, 0.941], ["O", 0.1493, 0.5218, 0.6892], ["O", 0.2262, 0.0152, 0.6942], ["Ta", 0.9376, 0.735, 0.8743], ["Ta", 0.4868, 0.3431, 0.6673], ["O", 0.7391, 0.8954, 0.7387], ["O", 0.8555, 0.0433, 0.9133], ["O", 0.8864, 0.0449, 0.8533], ["O", 0.6491, 0.3119, 0.7393], ["O", 0.2068, 0.0314, 0.7587], ["O", 0.1114, 0.0706, 0.903], ["O", 0.0134, 0.2886, 0.9035], ["Ta", 0.8781, 0.8326, 0.6625], ["O", 0.3861, 0.3037, 0.7524], ["O", 0.9261, 0.6033, 0.8363], ["O", 0.8407, 0.3872, 0.9245], ["O", 0.6171, 0.6104, 0.9136], ["O", 0.9228, 0.6996, 0.6857], ["O", 0.1346, 0.3508, 0.6408], ["O", 0.9829, 0.2237, 0.6914], ["O", 0.2557, 0.1386, 0.82], ["O", 0.8887, 0.9325, 0.6948], ["Ta", 0.5926, 0.7147, 0.7408], ["O", 0.0189, 0.9682, 0.6408], ["Ta", 0.9994, 0.4745, 0.8329], ["O", 0.9575, 0.0427, 0.7971], ["O", 0.6423, 0.7726, 0.8457], ["O", 0.1663, 0.3228, 0.7861], ["O", 0.3233, 0.8069, 0.908], ["Ta", 0.34, 0.0024, 0.6666], ["Ta", 0.5799, 0.3839, 0.7623], ["O", 0.044, 0.8039, 0.9117], ["Ta", 0.8089, 0.9198, 0.82], ["O", 0.6135, 0.3155, 0.9629], ["Ta", 0.0195, 0.3692, 0.6668], ["O", 0.1822, 0.8386, 0.9598], ["O", 0.7912, 0.6182, 0.9615], ["Sn", 0.9986, 0.3211, 0.7722], ["O", 0.7244, 0.8259, 0.6437], ["Sn", 0.2518, 0.1555, 0.7241], ["O", 0.9086, 0.3186, 0.809], ["O", 0.4083, 0.8326, 0.8466], ["O", 0.4326, 0.4, 0.8408], ["Sn", 0.159, 0.1404, 0.7848], ["O", 0.1208, 0.3436, 0.9614], ["O", 0.631, 0.5716, 0.7449], ["Ta", 0.8785, 0.075, 0.7194], ["Ta", 0.6803, 0.1726, 0.6702], ["Ta", 0.3121, 0.4708, 0.8519], ["O", 0.6125, 0.3143, 0.8576], ["Ta", 0.4957, 0.1589, 0.9349], ["O", 0.5334, 0.0407, 0.6429], ["Ta", 0.0011, 0.3779, 0.937], ["O", 0.5942, 0.872, 0.904], ["O", 0.3464, 0.6762, 0.6497], ["O", 0.5292, 0.2651, 0.7973], ["O", 0.0419, 0.5448, 0.9633], ["O", 0.8318, 0.2069, 0.6424], ["Ta", 0.7378, 0.3487, 0.8879], ["O", 0.2569, 0.722, 0.7294], ["Ta", 0.325, 0.9, 0.8723], ["Ta", 0.619, 0.7395, 0.8854], ["O", 0.7138, 0.0682, 0.6959], ["Ta", 0.4453, 0.2388, 0.8324], ["O", 0.8217, 0.8025, 0.8868], ["O", 0.9096, 0.8124, 0.8361], ["O", 0.3268, 0.1319, 0.9582], ["O", 0.8738, 0.3539, 0.8646], ["O", 0.6685, 0.3496, 0.6424], ["O", 0.5636, 0.336, 0.9132], ["O", 0.4221, 0.5903, 0.8805], ["O", 0.7492, 0.5109, 0.789], ["O", 0.8224, 0.6483, 0.6379], ["O", 0.6561, 0.4799, 0.6862], ["O", 0.0345, 0.986, 0.9606], ["O", 0.4887, 0.4817, 0.9633], ["O", 0.0648, 0.139, 0.735], ["O", 0.8325, 0.3607, 0.6852], ["O", 0.4767, 0.4637, 0.6412], ["O", 0.3471, 0.3054, 0.6936], ["Ta", 0.4599, 0.7847, 0.8094], ["O", 0.7753, 0.769, 0.7912], ["Ta", 0.827, 0.5245, 0.6679], ["O", 0.5284, 0.0313, 0.9586], ["O", 0.3757, 0.5952, 0.8201], ["Ta", 0.0138, 0.1443, 0.8832], ["O", 0.8172, 0.554, 0.8877], ["O", 0.4935, 0.7095, 0.7723], ["O", 0.5177, 0.1817, 0.6847], ["O", 0.3344, 0.8099, 0.7871], ["O", 0.6518, 0.9343, 0.8064], ["Ta", 0.2145, 0.6981, 0.939], ["Ta", 0.8797, 0.6833, 0.8008], ["O", 0.1412, 0.815, 0.8622], ["O", 0.1346, 0.5414, 0.9154], ["O", 0.1714, 0.2775, 0.8622], ["Ta", 0.3272, 0.6914, 0.6902], ["O", 0.0273, 0.7394, 0.7737], ["O", 0.8533, 0.1771, 0.749], ["O", 0.635, 0.1444, 0.9097], ["O", 0.3855, 0.882, 0.6872], ["O", 0.1175, 0.5839, 0.8025], ["O", 0.6833, 0.8908, 0.9614], ["O", 0.2155, 0.8704, 0.6411], ["O", 0.0545, 0.4963, 0.7519], ["Ta", 0.7052, 0.0199, 0.9334], ["O", 0.3662, 0.1703, 0.6419], ["Ta", 0.1483, 0.9751, 0.9327], ["O", 0.8338, 0.1884, 0.9586], ["O", 0.1532, 0.5013, 0.8541], ["O", 0.3427, 0.6888, 0.9622], ["O", 0.9748, 0.5034, 0.6429]]}, "structure_after_r2scan": {"lattice_angstrom": [[9.567, 5.524, 0.0], [-9.567, 5.524, 0.0], [0.0, 0.0, 46.507]], "sites_fractional": [["Ga", 0.9987, 0.5047, 0.6029], ["Ga", 0.1711, 0.8384, 0.6034], ["Ga", 0.0051, 0.0021, 0.602], ["Ga", 0.166, 0.3387, 0.6027], ["Ga", 0.3362, 0.6703, 0.609], ["Ga", 0.3378, 0.17, 0.6028], ["Ga", 0.4986, 0.5006, 0.6026], ["Ga", 0.6748, 0.8355, 0.6065], ["Ga", 0.5052, 0.0059, 0.6038], ["Ga", 0.6672, 0.3368, 0.6026], ["Ga", 0.8325, 0.6665, 0.599], ["Ga", 0.8349, 0.1739, 0.6031], ["N", 0.1714, 0.67, 0.5914], ["N", 0.3381, 0.0038, 0.5891], ["N", 0.1706, 0.172, 0.5901], ["N", 0.3335, 0.5064, 0.5905], ["N", 0.5052, 0.8357, 0.5929], ["N", 0.5014, 0.3359, 0.5886], ["N", 0.6644, 0.6688, 0.5892], ["N", 0.8369, 0.0052, 0.5909], ["N", 0.6683, 0.1706, 0.589], ["N", 0.8331, 0.5001, 0.5879], ["N", 0.0035, 0.8343, 0.5883], ["N", 0.9994, 0.3383, 0.5887], ["Ga", 0.1682, 0.6671, 0.5486], ["Ga", 0.3343, 0.0006, 0.5475], ["Ga", 0.1677, 0.1679, 0.5477], ["Ga", 0.3333, 0.5018, 0.5483], ["Ga", 0.5004, 0.8329, 0.5493], ["Ga", 0.5004, 0.3337, 0.5472], ["Ga", 0.6654, 0.6672, 0.5474], ["Ga", 0.833, 0.0004, 0.5482], ["Ga", 0.6667, 0.1671, 0.5474], ["Ga", 0.8333, 0.4991, 0.5467], ["Ga", 0.0014, 0.8336, 0.5468], ["Ga", 0.9995, 0.3339, 0.5473], ["N", 0.0, 0.5, 0.5337], ["N", 0.1667, 0.8333, 0.5337], ["N", 0.0, 0.0, 0.5337], ["N", 0.1667, 0.3333, 0.5337], ["N", 0.3333, 0.6667, 0.5337], ["N", 0.3333, 0.1667, 0.5337], ["N", 0.5, 0.5, 0.5337], ["N", 0.6667, 0.8333, 0.5337], ["N", 0.5, 0.0, 0.5337], ["N", 0.6667, 0.3333, 0.5337], ["N", 0.8333, 0.6667, 0.5337], ["N", 0.8333, 0.1667, 0.5337], ["Ga", 0.0, 0.5, 0.4916], ["Ga", 0.1667, 0.8333, 0.4916], ["Ga", 0.0, 0.0, 0.4916], ["Ga", 0.1667, 0.3333, 0.4916], ["Ga", 0.3333, 0.6667, 0.4916], ["Ga", 0.3333, 0.1667, 0.4916], ["Ga", 0.5, 0.5, 0.4916], ["Ga", 0.6667, 0.8333, 0.4916], ["Ga", 0.5, 0.0, 0.4916], ["Ga", 0.6667, 0.3333, 0.4916], ["Ga", 0.8333, 0.6667, 0.4916], ["Ga", 0.8333, 0.1667, 0.4916], ["N", 0.1667, 0.6667, 0.4778], ["N", 0.3333, 1.0, 0.4778], ["N", 0.1667, 0.1667, 0.4778], ["N", 0.3333, 0.5, 0.4778], ["N", 0.5, 0.8333, 0.4778], ["N", 0.5, 0.3333, 0.4778], ["N", 0.6667, 0.6667, 0.4778], ["N", 0.8333, 1.0, 0.4778], ["N", 0.6667, 0.1667, 0.4778], ["N", 0.8333, 0.5, 0.4778], ["N", 0.0, 0.8333, 0.4778], ["N", 1.0, 0.3333, 0.4778], ["Ga", 0.1667, 0.6667, 0.4358], ["Ga", 0.3333, 1.0, 0.4358], ["Ga", 0.1667, 0.1667, 0.4358], ["Ga", 0.3333, 0.5, 0.4358], ["Ga", 0.5, 0.8333, 0.4358], ["Ga", 0.5, 0.3333, 0.4358], ["Ga", 0.6667, 0.6667, 0.4358], ["Ga", 0.8333, 1.0, 0.4358], ["Ga", 0.6667, 0.1667, 0.4358], ["Ga", 0.8333, 0.5, 0.4358], ["Ga", 0.0, 0.8333, 0.4358], ["Ga", 1.0, 0.3333, 0.4358], ["N", 0.0, 0.5, 0.422], ["N", 0.1667, 0.8333, 0.422], ["N", 0.0, 0.0, 0.422], ["N", 0.1667, 0.3333, 0.422], ["N", 0.3333, 0.6667, 0.422], ["N", 0.3333, 0.1667, 0.422], ["N", 0.5, 0.5, 0.422], ["N", 0.6667, 0.8333, 0.422], ["N", 0.5, 0.0, 0.422], ["N", 0.6667, 0.3333, 0.422], ["N", 0.8333, 0.6667, 0.422], ["N", 0.8333, 0.1667, 0.422], ["Ga", 0.0, 0.5, 0.3799], ["Ga", 0.1667, 0.8333, 0.3799], ["Ga", 0.0, 0.0, 0.3799], ["Ga", 0.1667, 0.3333, 0.3799], ["Ga", 0.3333, 0.6667, 0.3799], ["Ga", 0.3333, 0.1667, 0.3799], ["Ga", 0.5, 0.5, 0.3799], ["Ga", 0.6667, 0.8333, 0.3799], ["Ga", 0.5, 0.0, 0.3799], ["Ga", 0.6667, 0.3333, 0.3799], ["Ga", 0.8333, 0.6667, 0.3799], ["Ga", 0.8333, 0.1667, 0.3799], ["N", 0.1667, 0.6667, 0.3662], ["N", 0.3333, 1.0, 0.3662], ["N", 0.1667, 0.1667, 0.3662], ["N", 0.3333, 0.5, 0.3662], ["N", 0.5, 0.8333, 0.3662], ["N", 0.5, 0.3333, 0.3662], ["N", 0.6667, 0.6667, 0.3662], ["N", 0.8333, 1.0, 0.3662], ["N", 0.6667, 0.1667, 0.3662], ["N", 0.8333, 0.5, 0.3662], ["N", 0.0, 0.8333, 0.3662], ["N", 1.0, 0.3333, 0.3662], ["H", 0.3333, 1.0, 0.3442], ["H", 0.1667, 0.1667, 0.3442], ["H", 0.3333, 0.5, 0.3442], ["H", 0.5, 0.8333, 0.3442], ["H", 0.6667, 0.6667, 0.3442], ["H", 0.6667, 0.1667, 0.3442], ["H", 0.8333, 0.5, 0.3442], ["H", 0.0, 0.8333, 0.3442], ["H", 1.0, 0.3333, 0.3442], ["Ga", 0.001, 0.5006, 0.0015], ["Ga", 0.1659, 0.8303, 0.0006], ["Ga", 0.0015, 0.9961, 0.9983], ["Ga", 0.1611, 0.3306, 0.9996], ["Ga", 0.3337, 0.6647, 0.0017], ["Ga", 0.3311, 0.1627, 0.999], ["Ga", 0.495, 0.4949, 0.0021], ["Ga", 0.6666, 0.8341, 0.9989], ["Ga", 0.5004, 0.9971, 0.9995], ["Ga", 0.6606, 0.3267, 0.0012], ["Ga", 0.8272, 0.6589, 0.9989], ["Ga", 0.8331, 0.164, 0.9981], ["N", 0.1679, 0.667, 0.015], ["N", 0.3333, 0.997, 0.0134], ["N", 0.1657, 0.1644, 0.0127], ["N", 0.3288, 0.4961, 0.0141], ["N", 0.5007, 0.8326, 0.0138], ["N", 0.4945, 0.3276, 0.015], ["N", 0.6641, 0.6663, 0.0131], ["N", 0.8367, 0.9991, 0.0125], ["N", 0.6668, 0.1625, 0.0135], ["N", 0.8298, 0.4949, 0.0136], ["N", 0.9958, 0.826, 0.0128], ["N", 0.9946, 0.3302, 0.0142], ["Ga", 0.1669, 0.6671, 0.0564], ["Ga", 0.3338, 1.0, 0.0555], ["Ga", 0.1668, 0.1665, 0.0551], ["Ga", 0.3322, 0.4991, 0.056], ["Ga", 0.5006, 0.8339, 0.0557], ["Ga", 0.4988, 0.3319, 0.0563], ["Ga", 0.6669, 0.6674, 0.0554], ["Ga", 0.8343, 0.0005, 0.0549], ["Ga", 0.6673, 0.1661, 0.0555], ["Ga", 0.8328, 0.4995, 0.0557], ["Ga", 0.9991, 0.8323, 0.0552], ["Ga", 0.9987, 0.3324, 0.0557], ["N", 0.0, 0.5, 0.0696], ["N", 0.1667, 0.8333, 0.0696], ["N", 0.0, 0.0, 0.0696], ["N", 0.1667, 0.3333, 0.0696], ["N", 0.3333, 0.6667, 0.0696], ["N", 0.3333, 0.1667, 0.0696], ["N", 0.5, 0.5, 0.0696], ["N", 0.6667, 0.8333, 0.0696], ["N", 0.5, 0.0, 0.0696], ["N", 0.6667, 0.3333, 0.0696], ["N", 0.8333, 0.6667, 0.0696], ["N", 0.8333, 0.1667, 0.0696], ["Ga", 0.0, 0.5, 0.1117], ["Ga", 0.1667, 0.8333, 0.1117], ["Ga", 0.0, 0.0, 0.1117], ["Ga", 0.1667, 0.3333, 0.1117], ["Ga", 0.3333, 0.6667, 0.1117], ["Ga", 0.3333, 0.1667, 0.1117], ["Ga", 0.5, 0.5, 0.1117], ["Ga", 0.6667, 0.8333, 0.1117], ["Ga", 0.5, 0.0, 0.1117], ["Ga", 0.6667, 0.3333, 0.1117], ["Ga", 0.8333, 0.6667, 0.1117], ["Ga", 0.8333, 0.1667, 0.1117], ["N", 0.1667, 0.6667, 0.1255], ["N", 0.3333, 1.0, 0.1255], ["N", 0.1667, 0.1667, 0.1255], ["N", 0.3333, 0.5, 0.1255], ["N", 0.5, 0.8333, 0.1255], ["N", 0.5, 0.3333, 0.1255], ["N", 0.6667, 0.6667, 0.1255], ["N", 0.8333, 1.0, 0.1255], ["N", 0.6667, 0.1667, 0.1255], ["N", 0.8333, 0.5, 0.1255], ["N", 0.0, 0.8333, 0.1255], ["N", 1.0, 0.3333, 0.1255], ["Ga", 0.1667, 0.6667, 0.1675], ["Ga", 0.3333, 1.0, 0.1675], ["Ga", 0.1667, 0.1667, 0.1675], ["Ga", 0.3333, 0.5, 0.1675], ["Ga", 0.5, 0.8333, 0.1675], ["Ga", 0.5, 0.3333, 0.1675], ["Ga", 0.6667, 0.6667, 0.1675], ["Ga", 0.8333, 1.0, 0.1675], ["Ga", 0.6667, 0.1667, 0.1675], ["Ga", 0.8333, 0.5, 0.1675], ["Ga", 0.0, 0.8333, 0.1675], ["Ga", 1.0, 0.3333, 0.1675], ["N", 0.0, 0.5, 0.1813], ["N", 0.1667, 0.8333, 0.1813], ["N", 0.0, 0.0, 0.1813], ["N", 0.1667, 0.3333, 0.1813], ["N", 0.3333, 0.6667, 0.1813], ["N", 0.3333, 0.1667, 0.1813], ["N", 0.5, 0.5, 0.1813], ["N", 0.6667, 0.8333, 0.1813], ["N", 0.5, 0.0, 0.1813], ["N", 0.6667, 0.3333, 0.1813], ["N", 0.8333, 0.6667, 0.1813], ["N", 0.8333, 0.1667, 0.1813], ["Ga", 0.0, 0.5, 0.2234], ["Ga", 0.1667, 0.8333, 0.2234], ["Ga", 0.0, 0.0, 0.2234], ["Ga", 0.1667, 0.3333, 0.2234], ["Ga", 0.3333, 0.6667, 0.2234], ["Ga", 0.3333, 0.1667, 0.2234], ["Ga", 0.5, 0.5, 0.2234], ["Ga", 0.6667, 0.8333, 0.2234], ["Ga", 0.5, 0.0, 0.2234], ["Ga", 0.6667, 0.3333, 0.2234], ["Ga", 0.8333, 0.6667, 0.2234], ["Ga", 0.8333, 0.1667, 0.2234], ["N", 0.1667, 0.6667, 0.2371], ["N", 0.3333, 1.0, 0.2371], ["N", 0.1667, 0.1667, 0.2371], ["N", 0.3333, 0.5, 0.2371], ["N", 0.5, 0.8333, 0.2371], ["N", 0.5, 0.3333, 0.2371], ["N", 0.6667, 0.6667, 0.2371], ["N", 0.8333, 1.0, 0.2371], ["N", 0.6667, 0.1667, 0.2371], ["N", 0.8333, 0.5, 0.2371], ["N", 0.0, 0.8333, 0.2371], ["N", 1.0, 0.3333, 0.2371], ["H", 0.3333, 1.0, 0.2591], ["H", 0.1667, 0.1667, 0.2591], ["H", 0.3333, 0.5, 0.2591], ["H", 0.5, 0.8333, 0.2591], ["H", 0.6667, 0.6667, 0.2591], ["H", 0.6667, 0.1667, 0.2591], ["H", 0.8333, 0.5, 0.2591], ["H", 0.0, 0.8333, 0.2591], ["H", 1.0, 0.3333, 0.2591], ["Ta", 0.1621, 0.6614, 0.7653], ["O", 0.4197, 0.0379, 0.8571], ["O", 0.323, 0.0205, 0.9126], ["O", 0.47, 0.6667, 0.7063], ["Ta", 0.6267, 0.4834, 0.9401], ["O", 0.1459, 0.5229, 0.688], ["O", 0.2255, 0.0262, 0.6957], ["Ta", 0.9242, 0.7028, 0.8739], ["Ta", 0.4782, 0.3443, 0.6681], ["O", 0.7381, 0.8843, 0.7346], ["O", 0.8376, 0.0252, 0.9098], ["O", 0.8787, 0.0108, 0.8516], ["O", 0.6604, 0.3089, 0.7383], ["O", 0.1909, 0.0236, 0.7579], ["O", 0.0939, 0.0361, 0.9005], ["O", 0.0271, 0.2675, 0.9041], ["Ta", 0.8831, 0.8442, 0.6638], ["O", 0.3971, 0.297, 0.7524], ["O", 0.8863, 0.5612, 0.8421], ["O", 0.8383, 0.3551, 0.9248], ["O", 0.594, 0.5824, 0.9117], ["O", 0.9187, 0.7048, 0.6864], ["O", 0.1278, 0.348, 0.6407], ["O", 0.975, 0.2274, 0.6922], ["O", 0.2582, 0.0684, 0.8231], ["O", 0.9146, 0.9601, 0.6947], ["Ta", 0.5948, 0.6999, 0.7382], ["O", 0.0206, 0.9709, 0.6404], ["Ta", 0.9788, 0.4413, 0.8335], ["O", 0.9591, 0.0404, 0.7957], ["O", 0.6284, 0.7457, 0.8412], ["O", 0.1873, 0.2962, 0.7974], ["O", 0.3173, 0.7907, 0.9083], ["Ta", 0.3333, 0.0038, 0.6683], ["Ta", 0.5894, 0.3725, 0.7627], ["O", 0.0315, 0.778, 0.9119], ["Ta", 0.8093, 0.8907, 0.817], ["O", 0.6109, 0.3057, 0.9626], ["Ta", 0.0139, 0.3691, 0.6667], ["O", 0.1732, 0.8223, 0.9598], ["O", 0.7845, 0.6093, 0.9605], ["Sn", 0.0229, 0.274, 0.7738], ["O", 0.7276, 0.8345, 0.645], ["Sn", 0.2422, 0.1645, 0.7265], ["O", 0.9223, 0.3001, 0.8075], ["O", 0.3954, 0.7844, 0.8455], ["O", 0.4158, 0.345, 0.8369], ["Sn", 0.165, 0.1059, 0.7924], ["O", 0.1226, 0.328, 0.9617], ["O", 0.6332, 0.5582, 0.7445], ["Ta", 0.8594, 0.0756, 0.7191], ["Ta", 0.6749, 0.1799, 0.6698], ["Ta", 0.2969, 0.4233, 0.8433], ["O", 0.6149, 0.2897, 0.8572], ["Ta", 0.4829, 0.1413, 0.9359], ["O", 0.528, 0.0436, 0.6434], ["Ta", 0.004, 0.3546, 0.9362], ["O", 0.5807, 0.8387, 0.9021], ["O", 0.3456, 0.6789, 0.6492], ["O", 0.5311, 0.2339, 0.7961], ["O", 0.0362, 0.5257, 0.9626], ["O", 0.8255, 0.2066, 0.6425], ["Ta", 0.7319, 0.3273, 0.8901], ["O", 0.246, 0.7071, 0.7288], ["Ta", 0.3173, 0.8584, 0.8705], ["Ta", 0.5965, 0.7035, 0.882], ["O", 0.7059, 0.0722, 0.6965], ["Ta", 0.4548, 0.1997, 0.8322], ["O", 0.7976, 0.7626, 0.883], ["O", 0.9221, 0.794, 0.8348], ["O", 0.3223, 0.1219, 0.9594], ["O", 0.8692, 0.3283, 0.8662], ["O", 0.6656, 0.3492, 0.6427], ["O", 0.5563, 0.3149, 0.9129], ["O", 0.4093, 0.5452, 0.8722], ["O", 0.7521, 0.494, 0.7898], ["O", 0.824, 0.655, 0.6383], ["O", 0.6516, 0.4831, 0.6856], ["O", 0.0289, 0.9744, 0.9598], ["O", 0.4865, 0.4702, 0.9629], ["O", 0.0691, 0.1747, 0.7385], ["O", 0.829, 0.3646, 0.6849], ["O", 0.4716, 0.4636, 0.6411], ["O", 0.341, 0.3111, 0.6945], ["Ta", 0.4687, 0.7538, 0.8092], ["O", 0.8014, 0.7575, 0.7895], ["Ta", 0.8247, 0.5307, 0.6682], ["O", 0.5211, 0.016, 0.959], ["O", 0.3868, 0.5607, 0.8139], ["Ta", 0.0018, 0.1147, 0.8815], ["O", 0.8038, 0.5274, 0.8934], ["O", 0.4998, 0.7015, 0.7691], ["O", 0.5123, 0.1851, 0.6851], ["O", 0.3225, 0.766, 0.7893], ["O", 0.6558, 0.9115, 0.8036], ["Ta", 0.2026, 0.6781, 0.9391], ["Ta", 0.9018, 0.6579, 0.8014], ["O", 0.1311, 0.7802, 0.8622], ["O", 0.129, 0.5233, 0.9146], ["O", 0.1531, 0.2412, 0.8582], ["Ta", 0.3252, 0.6903, 0.69], ["O", 0.0233, 0.7188, 0.7673], ["O", 0.8475, 0.1679, 0.7514], ["O", 0.6227, 0.1212, 0.9102], ["O", 0.3797, 0.8814, 0.6879], ["O", 0.052, 0.594, 0.8057], ["O", 0.6713, 0.8702, 0.9602], ["O", 0.2102, 0.8733, 0.6421], ["O", 0.1046, 0.4725, 0.7613], ["Ta", 0.6912, 0.9977, 0.9319], ["O", 0.3616, 0.1718, 0.6426], ["Ta", 0.1368, 0.951, 0.932], ["O", 0.8307, 0.1626, 0.9575], ["O", 0.151, 0.4775, 0.846], ["O", 0.334, 0.6739, 0.9619], ["O", 0.9701, 0.5043, 0.6427]]}, "definitions": "The barrier for holes is the channel's valence edge less the insulator's, and that for electrons is the insulator's conduction edge less the channel's. By our own rule, the glass's valence edge passes over one filled level for every 20 anions, which in oxides usually puts it 0.2 to 0.7 eV under the highest, and with nitrogen can put it further. Its conduction edge passes over up to as many empty levels that are spread over fewer than ten atoms.", "run_times": ["r²SCAN and HSE06 on the channel's crystal (4 atoms): 11 s on 16 vCPUs (Intel Xeon).", "melt, quench and vibrations of the glass with PET-MAD, 6 runs (100 atoms): 911 to 2,819 s each on 4 vCPUs (AMD EPYC, Intel Xeon).", "r²SCAN relaxation of the glass in the DFT code, 6 runs (100 atoms): 251 to 577 s each on 16 vCPUs (Intel Xeon).", "levels of the glass in the DFT code, once with HSE06 and twice with dielectric-dependent PBE0, 6 runs (100 atoms): 369 to 763 s each on 16 vCPUs (Intel Xeon).", "melt and quench of the insulator on the channel with PET-MAD, 10 runs (284 atoms): 1,287 to 4,388 s each on 16 vCPUs (AMD EPYC).", "r²SCAN relaxation of the stack in the DFT code, 10 runs (374 atoms): 562 to 1,865 s each on 16 vCPUs (Intel Xeon)."]}